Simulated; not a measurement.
{"film": "amorphous Al₂O₃", "guest": "Pt", "charge": "0", "method": "Plane-wave PAW DFT in our DFT code, at Γ, in fixed periodic cells with one added atom of the guest. Many starts were proposed by a learned potential, and r²SCAN found every structure here, with a cutoff of 330 eV, coarse grids and a held total spin. Energies are single points at those structures, with a free spin and the program's search for lower electronic states, in r²SCAN, r²SCAN+rVV10 and PBEsol at 570 eV, and in HSE06 and DD-PBE0 at 510 eV. (The cutoffs are smooth, and the program's warnings quote their upper ends, 10% higher.) Another method may prefer another site, spin or path than r²SCAN's. DD-PBE0 is PBE0 with 1/ε∞ of exact exchange, here 0.36. A full shell with a wide gap was tested for a magnetic state only in r²SCAN. There is no spin–orbit coupling, and no thermal or zero-point term. A cell's highest filled and lowest empty Kohn–Sham levels are given where they lie at the guest, shifted for its images, which can put them outside the gap.", "cells": "The film is modelled by 6 periodic cells, with no surface, which were chosen from 8 for a low energy and a wide gap. First the learned potential PET-MAD-S 1.6 quenched them from the melt at a median rate of about 60 K/ps, with springs to keep hot anions from pairing. r²SCAN, in an earlier build of our DFT code, then aged each by keeping whichever of over 100 local disturbances lowered it, and r²SCAN+rVV10 relaxed it to zero stress. This record uses 4 of them.", "check_against_measurements": "This film and charge haven't been checked. In the method's main check, which it missed, singly charged ions' barriers in SiO₂ and As₂Se₃ were about a quarter too low. Six looser comparisons were from 56% too low to 31% too high, and four disputed or doubtful measurements were missed by factors of 2 to 9.", "known_errors": "Cells' barriers scatter by a median 21% of their mean. A missed chain leaves a barrier too high, and a missed site too low. Searched twice as hard from another seed, 11 barriers under 2.8 eV moved by a mean of 7% (37% at worst). Higher ones are usually too high: 11 moved by a mean of 12% (39% at worst), mostly downwards. The RPA, at r²SCAN's structures, differed from 113 full shells' barriers by a mean of 4%, and VASP's r²SCAN from 14 barriers by 1%. In cells four times as large, 9 barriers at charge +1 moved by a mean of 1.4%, and 3 other saddles weren't found again. Real films have rarer and deeper traps, and other defects, than a few small cells do.", "film_alone": {"atoms_in_a_cell": {"Al": 44, "O": 66}, "density_g_per_cm3": 3.18, "r²SCAN_permittivity_at_Γ_as_a_median_of_three_cells": {"static": 7.99, "optical": 2.79}, "gap_at_Γ_eV": {"r²SCAN": 4.46, "r²SCAN+rVV10": 4.38, "PBEsol": 3.7, "HSE06": 5.53, "DD-PBE0": 7.41}}, "definitions": "A cell's barrier is the highest top on the lowest chain of hops found that takes the guest from its lowest site to a site at least 10 Å away, and counts from the lowest site. The search, in r²SCAN, pulled the guest from the low sites in many directions, ran elastic bands between some of them, converged the saddles that mattered, and relaxed to both sides of each. The other methods were run only at the first site and r²SCAN's one or two highest tops, so they can miss their own highest. It's that atom's own barrier, with no field and no other defect. The charge is the whole cell's, and the barrier has no correction for its images. The film's strain energy is that of its atoms as they stand, with the guest taken away, over the untouched film. Its lasting change compares the last site with the first, each emptied and relaxed. Two of the film's atoms count as bonded up to 0.33 Å over their covalent radii's sum, unless both are Si, Ge, B or P and they share two or more N, O or C neighbours. A bond is listed as broken or made only if their distance also changes by over 0.5 Å, and a metal's contacts with metals, Si or Ge aren't listed.", "this_charge's_mean_energy_over_the_stablest_at_mid-gap_eV": {"r²SCAN": 0.0, "HSE06": 0.0}, "mean_barrier_eV": {"r²SCAN": 3.28, "r²SCAN+rVV10": 3.29, "PBEsol": 3.07, "HSE06": 3.19, "DD-PBE0": 3.19}, "methods_spread_percent_of_r²SCAN's": 7, "methods_agree_on_the_cells'_order": false, "rates": {"about": "log₁₀ of the rate a second of such a move, from each method's mean barrier, with an assumed prefactor of 10¹³ a second, no field, and the film and the charge unchanged. An error of 0.2 eV is 1.5 powers of ten at 400 °C.", "100 °C": {"r²SCAN": -31.3, "r²SCAN+rVV10": -31.4, "PBEsol": -28.5, "HSE06": -30.1, "DD-PBE0": -30.1, "r²SCAN's_slowest_and_fastest_cells": [-35.1, -26.5]}, "400 °C": {"r²SCAN": -11.6, "r²SCAN+rVV10": -11.6, "PBEsol": -10.0, "HSE06": -10.9, "DD-PBE0": -10.9, "r²SCAN's_slowest_and_fastest_cells": [-13.7, -8.9]}}, "by_cell": {"cell 1": {"search": "10 paths that a learned potential proposed, 286 pulls and 15 bands met 119 sites and 35 converged saddles, in 8,647 force calls, of which the last 4,757 gained little or nothing.", "barrier_eV": {"r²SCAN": 3.39, "r²SCAN+rVV10": 3.44, "PBEsol": 3.27, "HSE06": 3.26, "DD-PBE0": 3.15}, "r²SCAN": {"lowest_site": {"film's_bonds_changed": "none", "neighbours_Å": "O 2.03, O 2.06, Al 2.31", "guest's_Bader_charge_e": -0.28, "cell's_moment_μB": 0, "highest_filled_level": {"over_the_film's_valence_edge_eV": 1.44, "share_on_the_guest": 0.73}, "film's_strain_energy_eV": 0.91, "atoms_within_3.6_Å_of_the_guest_xyz": "O 1.76 -1.01 -0.15; O -2.00 0.24 0.46; Al 0.23 -2.29 0.24; Al -1.82 0.32 2.33; Al -2.60 1.04 -1.05; O -0.23 1.06 2.91; O -1.61 -2.67 0.40; Al -2.81 -1.39 -0.20; O 1.44 2.76 -0.43; O -1.23 -1.39 2.69; Al 3.00 -0.61 1.24; Al 2.65 -0.84 -1.80; O -2.00 0.64 -2.66; O 0.80 -2.87 1.78; O 3.02 0.93 -1.60; O 0.36 1.88 -3.04"}, "highest_top": {"distance_from_the_lowest_site_Å": 7.8, "film's_bonds_changed_since_then": {"broken": {"Al–O": 3}}, "neighbours_Å": "O 1.98, O 2.19, Al 2.21, O 2.28, O 2.51", "guest's_Bader_charge_e": -0.45, "cell's_moment_μB": 0, "highest_filled_level": {"over_the_film's_valence_edge_eV": 2.29, "share_on_the_guest": 0.57}, "film's_strain_energy_eV": 5.63, "atoms_within_3.6_Å_of_the_guest_xyz": "O 1.33 0.38 -1.41; O -0.35 -0.07 2.16; Al -1.64 1.40 -0.46; O 1.55 -1.48 0.78; O -2.14 -1.10 0.69; Al 1.95 -1.36 -1.02; Al 1.55 -0.50 2.32; Al -1.14 -1.64 2.02; Al -1.88 -2.08 -0.73; Al 1.51 2.03 -1.85; O -1.24 2.90 0.36; O -2.17 1.51 -2.11; O 1.53 1.36 2.71; O -0.50 -3.17 1.29; Al -0.22 1.34 3.21; O -0.65 -2.99 -1.66; O -3.17 1.41 0.37"}, "hops": [{"top_eV": 1.13, "neighbours_at_the_top_Å": "O 2.02, Al 2.42, O 2.43, O 2.54", "next_site_eV": 0.51, "neighbours_there_Å": "O 2.00, O 2.23, Al 2.49, Al 3.01", "guest_moves_Å": 1.1, "film's_largest_move_Å": 1.0}, {"top_eV": 2.77, "neighbours_at_the_top_Å": "O 2.00, O 2.27, O 2.59, Al 2.61", "next_site_eV": 1.14, "neighbours_there_Å": "O 2.12, O 2.13, Al 2.55, Al 2.79, Al 2.83, Al 3.10", "guest_moves_Å": 4.1, "film's_largest_move_Å": 0.9, "lesser_sites_passed": 2}, {"top_eV": 2.09, "neighbours_at_the_top_Å": "O 2.05, O 2.49, O 2.53, Al 2.60, Al 2.62, Al 2.63, Al 2.84", "next_site_eV": 1.31, "neighbours_there_Å": "O 1.99, O 2.04, Al 2.30", "guest_moves_Å": 1.5, "film's_largest_move_Å": 0.9, "lesser_sites_passed": 1}, {"top_eV": 3.2, "neighbours_at_the_top_Å": "O 1.96, O 2.10, Al 2.22, Al 2.46", "next_site_eV": 2.56, "neighbours_there_Å": "O 1.99, O 2.05, Al 2.20, O 2.35, O 2.51", "guest_moves_Å": 1.7, "film's_largest_move_Å": 1.3, "lesser_sites_passed": 2}, {"top_eV": 3.39, "neighbours_at_the_top_Å": "O 1.98, O 2.19, Al 2.21, O 2.28, O 2.51", "next_site_eV": 0.32, "neighbours_there_Å": "O 2.05, O 2.07, Al 2.59", "guest_moves_Å": 3.5, "film's_largest_move_Å": 0.8, "lesser_sites_passed": 2}, {"top_eV": 1.74, "neighbours_at_the_top_Å": "O 2.31, O 2.58, Al 2.65, Al 2.80, Al 2.83", "next_site_eV": 1.7, "neighbours_there_Å": "O 2.17, Al 2.58, Al 2.68, Al 2.79, Al 2.96, Al 3.10", "guest_moves_Å": 1.9, "film's_largest_move_Å": 0.3}], "film's_bonds_changed_at_the_end": "none", "lasting_change_in_the_film_eV": 0.0}}, "cell 2": {"search": "4 paths that a learned potential proposed, 384 pulls and 16 bands met 140 sites and 42 converged saddles, in 10,400 force calls, of which the last 5,116 gained little or nothing.", "barrier_eV": {"r²SCAN": 3.24, "r²SCAN+rVV10": 3.23, "PBEsol": 3.1, "HSE06": 3.17, "DD-PBE0": 3.24}, "r²SCAN": {"lowest_site": {"film's_bonds_changed": {"broken": {"Al–O": 1}, "made": {"Al–O": 1}}, "neighbours_Å": "O 2.05, O 2.07, Al 2.35, Al 2.75", "guest's_Bader_charge_e": -0.3, "cell's_moment_μB": 0, "highest_filled_level": {"over_the_film's_valence_edge_eV": 1.04, "share_on_the_guest": 0.73}, "film's_strain_energy_eV": 1.35, "atoms_within_3.6_Å_of_the_guest_xyz": "O -1.70 0.79 -0.85; O 1.95 -0.32 0.62; Al 1.86 1.19 -0.80; Al -1.21 -0.20 2.46; O -0.71 -1.95 2.09; O -1.04 -2.63 -0.87; O 0.90 2.67 -0.99; Al -0.87 2.59 -1.38; O -2.66 0.10 1.56; Al -2.78 1.60 0.54; Al -2.04 0.22 -2.56; Al -0.31 -3.22 0.65; O -0.75 1.56 2.88; O 1.39 -3.07 0.04; Al 2.81 -1.91 0.35; O 2.28 0.74 -2.48"}, "highest_top": {"distance_from_the_lowest_site_Å": 5.7, "film's_bonds_changed_since_then": {"broken": {"Al–O": 2}, "made": {"Al–O": 2}}, "neighbours_Å": "O 2.13, O 2.26, Al 2.38, O 2.44, Al 2.46, O 2.50, Al 2.56, Al 2.59", "guest's_Bader_charge_e": -0.41, "cell's_moment_μB": 0, "highest_filled_level": {"over_the_film's_valence_edge_eV": 1.26, "share_on_the_guest": 0.61}, "lowest_empty_level": {"over_the_film's_valence_edge_eV": 3.34, "share_on_the_guest": 0.34}, "film's_strain_energy_eV": 1.57, "atoms_within_3.6_Å_of_the_guest_xyz": "O 2.06 0.47 0.26; O -1.45 1.70 -0.34; Al 0.64 -2.28 0.21; O -0.80 -2.06 -1.03; Al -0.82 1.84 1.41; O -0.35 0.50 2.43; Al 1.99 0.07 -1.61; Al -0.81 1.33 -2.07; O 0.52 -0.02 -2.72; O 1.96 -1.75 -1.09; O 0.19 -2.25 1.97; O 0.52 2.85 0.94; Al 2.11 2.39 0.30; Al -0.12 -1.73 -2.73; Al -1.04 -1.18 2.90; O -2.55 -1.18 1.97; Al -2.58 -2.17 -0.83; O 2.25 2.18 -1.51"}, "hops": [{"top_eV": 1.7, "neighbours_at_the_top_Å": "O 2.19, Al 2.35, O 2.37, O 2.44, O 2.54, Al 2.63, Al 2.66", "next_site_eV": 0.12, "neighbours_there_Å": "O 2.06, O 2.08, Al 2.36, Al 2.71", "guest_moves_Å": 0.0, "film's_largest_move_Å": 0.6, "lesser_sites_passed": 2}, {"top_eV": 2.56, "neighbours_at_the_top_Å": "O 2.08, Al 2.30, O 2.35, O 2.49, Al 2.70, Al 2.76", "next_site_eV": 1.77, "neighbours_there_Å": "O 2.02, O 2.03, Al 2.45, O 2.58", "guest_moves_Å": 2.8, "film's_largest_move_Å": 0.4, "lesser_sites_passed": 1}, {"top_eV": 2.96, "neighbours_at_the_top_Å": "O 2.14, O 2.30, O 2.38, Al 2.41, O 2.44, Al 2.45", "next_site_eV": 1.11, "neighbours_there_Å": "O 2.02, O 2.02, Al 2.55, Al 2.66", "guest_moves_Å": 2.2, "film's_largest_move_Å": 1.5, "lesser_sites_passed": 2}, {"top_eV": 3.24, "neighbours_at_the_top_Å": "O 2.13, O 2.26, Al 2.38, O 2.44, Al 2.46, O 2.50, Al 2.56, Al 2.59", "next_site_eV": 1.72, "neighbours_there_Å": "O 2.01, O 2.04, Al 2.43, Al 2.44", "guest_moves_Å": 2.8, "film's_largest_move_Å": 1.4, "lesser_sites_passed": 3}, {"top_eV": 3.18, "neighbours_at_the_top_Å": "O 1.99, Al 2.34, Al 2.44, O 2.55, Al 2.64", "next_site_eV": 0.91, "neighbours_there_Å": "O 2.02, O 2.11, Al 2.73, Al 3.00", "guest_moves_Å": 4.1, "film's_largest_move_Å": 0.7, "lesser_sites_passed": 7}, {"top_eV": 1.7, "neighbours_at_the_top_Å": "O 2.19, Al 2.35, O 2.37, O 2.44, O 2.54, Al 2.63, Al 2.66", "next_site_eV": 0.12, "neighbours_there_Å": "O 2.06, O 2.08, Al 2.36, Al 2.71", "guest_moves_Å": 2.2, "film's_largest_move_Å": 0.5}], "film's_bonds_changed_at_the_end": {"broken": {"Al–O": 1}, "made": {"Al–O": 1}}, "lasting_change_in_the_film_eV": -0.07}}, "cell 3": {"search": "9 paths that a learned potential proposed, 273 pulls and 13 bands met 136 sites and 46 converged saddles, in 9,296 force calls, of which the last 4,839 gained little or nothing.", "barrier_eV": {"r²SCAN": 2.93, "r²SCAN+rVV10": 2.92, "PBEsol": 2.56, "HSE06": 2.87, "DD-PBE0": 2.94}, "r²SCAN": {"lowest_site": {"film's_bonds_changed": "none", "neighbours_Å": "O 2.11, O 2.19, Al 2.46, Al 2.74, Al 2.79", "guest's_Bader_charge_e": -0.32, "cell's_moment_μB": 0, "highest_filled_level": {"over_the_film's_valence_edge_eV": 0.93, "share_on_the_guest": 0.69}, "film's_strain_energy_eV": 1.04, "atoms_within_3.6_Å_of_the_guest_xyz": "O 1.76 1.05 -0.53; O -1.83 -1.20 -0.05; Al -1.04 -1.47 -1.67; Al 1.21 -2.45 0.12; Al -1.13 1.23 2.23; O -1.14 2.41 0.88; O 0.50 -2.44 -1.59; Al 2.50 -0.06 -1.68; O -1.24 2.14 -1.93; O 2.11 -1.73 1.65; O -1.31 -0.26 -2.89; O -0.28 -3.08 0.97; Al -2.29 2.27 -0.50; O -1.48 -0.38 2.91; O 2.80 -1.54 -0.79; Al -0.06 1.06 -3.13; O 0.37 1.17 3.16; O 1.44 -0.01 -3.09; Al 2.33 2.57 0.09; Al -2.03 -2.62 1.18; O 1.40 2.96 1.46"}, "highest_top": {"distance_from_the_lowest_site_Å": 5.8, "film's_bonds_changed_since_then": {"broken": {"Al–O": 1}, "made": {"Al–O": 3}}, "neighbours_Å": "O 2.04, O 2.29, O 2.41, O 2.46, Al 2.46, Al 2.49, Al 2.53, Al 2.70", "guest's_Bader_charge_e": -0.56, "cell's_moment_μB": 0, "highest_filled_level": {"over_the_film's_valence_edge_eV": 0.79, "share_on_the_guest": 0.57}, "lowest_empty_level": {"over_the_film's_valence_edge_eV": 3.2, "share_on_the_guest": 0.32}, "film's_strain_energy_eV": 2.75, "atoms_within_3.6_Å_of_the_guest_xyz": "O -1.11 1.30 1.12; O 2.19 -0.38 0.52; O -0.55 -1.00 -2.12; O 0.06 -1.58 1.87; Al -0.36 2.42 -0.25; Al -0.17 0.13 2.48; Al 0.51 0.49 -2.43; Al -2.13 -1.12 -1.23; O 0.46 2.21 -1.90; Al 1.92 -2.04 0.98; O 1.91 -0.60 -2.31; Al 0.92 -2.09 -2.09; O 1.18 -2.87 -0.53; Al -1.16 -2.69 1.25; O -2.00 -2.60 -0.28; Al -2.97 1.56 0.20; Al 3.27 0.92 0.07; O -3.31 0.12 -0.79; O 2.33 2.50 -0.19; O -2.03 2.86 -0.64"}, "hops": [{"top_eV": 2.45, "neighbours_at_the_top_Å": "O 1.93, O 2.21, Al 2.41, O 2.43, Al 2.46", "next_site_eV": 1.25, "neighbours_there_Å": "O 1.97, O 2.02, O 2.34, Al 2.35, Al 2.39", "guest_moves_Å": 3.7, "film's_largest_move_Å": 1.2, "lesser_sites_passed": 3}, {"top_eV": 2.64, "neighbours_at_the_top_Å": "O 2.00, O 2.27, O 2.31, Al 2.42, Al 2.55, Al 2.57, Al 2.93", "next_site_eV": 0.72, "neighbours_there_Å": "O 1.95, O 2.07, O 2.48, Al 2.51, Al 2.53, Al 2.63, Al 2.74", "guest_moves_Å": 1.8, "film's_largest_move_Å": 1.1, "lesser_sites_passed": 1}, {"top_eV": 2.9, "neighbours_at_the_top_Å": "O 2.01, Al 2.33, O 2.35, O 2.37, O 2.46, Al 2.51", "next_site_eV": 1.38, "neighbours_there_Å": "O 2.01, O 2.02, Al 2.30, Al 2.50, Al 3.02", "guest_moves_Å": 4.5, "film's_largest_move_Å": 1.4, "lesser_sites_passed": 7}, {"top_eV": 2.79, "neighbours_at_the_top_Å": "O 2.02, O 2.21, Al 2.29, O 2.41, Al 2.43, Al 2.52, O 2.54", "next_site_eV": 0.72, "neighbours_there_Å": "O 1.98, O 2.05, Al 2.30, Al 2.47, Al 2.86", "guest_moves_Å": 2.2, "film's_largest_move_Å": 1.1, "lesser_sites_passed": 1}, {"top_eV": 2.56, "neighbours_at_the_top_Å": "O 2.24, Al 2.25, O 2.30, Al 2.30, O 2.33", "next_site_eV": 1.34, "neighbours_there_Å": "O 2.00, O 2.02, Al 2.30, Al 2.42, Al 2.92", "guest_moves_Å": 2.3, "film's_largest_move_Å": 1.0, "lesser_sites_passed": 2}, {"top_eV": 2.93, "neighbours_at_the_top_Å": "O 2.04, O 2.29, O 2.41, O 2.46, Al 2.46, Al 2.49, Al 2.53, Al 2.70", "next_site_eV": 0.0, "neighbours_there_Å": "O 2.11, O 2.19, Al 2.46, Al 2.74, Al 2.79", "guest_moves_Å": 5.4, "film's_largest_move_Å": 1.5, "lesser_sites_passed": 5}], "film's_bonds_changed_at_the_end": "none", "lasting_change_in_the_film_eV": 0.0}}, "cell 4": {"search": "5 paths that a learned potential proposed, 242 pulls and 14 bands met 125 sites and 32 converged saddles, in 8,582 force calls, of which the last 4,979 gained little or nothing.", "barrier_eV": {"r²SCAN": 3.56, "r²SCAN+rVV10": 3.59, "PBEsol": 3.34, "HSE06": 3.47, "DD-PBE0": 3.44}, "r²SCAN": {"lowest_site": {"film's_bonds_changed": "none", "neighbours_Å": "O 2.05, O 2.11, Al 2.47", "guest's_Bader_charge_e": -0.33, "cell's_moment_μB": 0, "highest_filled_level": {"over_the_film's_valence_edge_eV": 0.4, "share_on_the_guest": 0.74}, "film's_strain_energy_eV": 1.29, "atoms_within_3.6_Å_of_the_guest_xyz": "O -0.77 -0.54 -1.82; O 0.67 1.09 1.67; Al 0.54 2.38 0.34; Al -0.45 1.26 -2.20; Al -2.47 -0.57 -1.02; O 0.21 2.71 -1.42; O -1.89 0.55 2.48; O -3.16 0.82 -0.17; O 2.98 -0.01 -1.45; O 3.11 0.14 1.20; O -0.14 -3.08 -1.29; Al -0.50 1.37 3.05; O 2.45 -2.38 -0.22; Al 2.05 0.36 2.73; O 2.32 2.61 0.18; O -1.89 -2.54 1.57; Al 3.37 1.17 -0.17"}, "highest_top": {"distance_from_the_lowest_site_Å": 8.6, "film's_bonds_changed_since_then": {"broken": {"Al–O": 2}}, "neighbours_Å": "O 2.03, Al 2.25, O 2.29, O 2.36, O 2.40, Al 2.56, Al 2.76", "guest's_Bader_charge_e": -0.54, "cell's_moment_μB": 0, "highest_filled_level": {"over_the_film's_valence_edge_eV": 1.32, "share_on_the_guest": 0.63}, "lowest_empty_level": {"over_the_film's_valence_edge_eV": 3.02, "share_on_the_guest": 0.38}, "film's_strain_energy_eV": 4.04, "atoms_within_3.6_Å_of_the_guest_xyz": "O 1.46 -0.03 -1.41; Al -0.85 -1.72 1.17; O -2.24 -0.48 -0.16; O -1.00 2.04 0.62; O -0.82 1.18 -1.92; Al 0.89 1.77 -1.63; Al -2.16 1.31 -0.43; Al 2.28 -1.34 -0.62; Al 1.53 -0.31 2.28; O 1.88 1.40 1.83; O 0.64 -1.92 2.21; O 3.00 -0.58 0.83; Al -0.96 -0.12 -3.08; O -2.26 -1.35 2.13; O 2.43 2.31 -0.68; O -0.73 -3.32 0.54; Al 3.24 1.28 0.63; O 0.28 0.47 3.54"}, "hops": [{"top_eV": 2.56, "neighbours_at_the_top_Å": "O 2.04, O 2.39, Al 2.44, Al 2.49, Al 2.71", "next_site_eV": 1.53, "neighbours_there_Å": "O 2.03, O 2.06, Al 2.46", "guest_moves_Å": 2.8, "film's_largest_move_Å": 0.8, "lesser_sites_passed": 2}, {"top_eV": 3.27, "neighbours_at_the_top_Å": "O 2.04, Al 2.45, O 2.52, O 2.55, O 2.55, Al 2.64, Al 2.75", "next_site_eV": 1.43, "neighbours_there_Å": "O 1.99, O 2.00, Al 2.58", "guest_moves_Å": 2.7, "film's_largest_move_Å": 1.3, "lesser_sites_passed": 2}, {"top_eV": 3.11, "neighbours_at_the_top_Å": "O 2.00, O 2.24, Al 2.32, O 2.52, O 2.55", "next_site_eV": 1.62, "neighbours_there_Å": "O 2.01, O 2.06, Al 2.30, Al 2.42, O 2.50", "guest_moves_Å": 2.7, "film's_largest_move_Å": 0.7, "lesser_sites_passed": 2}, {"top_eV": 2.53, "neighbours_at_the_top_Å": "O 2.09, Al 2.35, Al 2.41, O 2.41, O 2.48, Al 2.52, O 2.61, Al 2.71", "next_site_eV": 0.87, "neighbours_there_Å": "O 2.02, O 2.08, Al 2.35, Al 2.41", "guest_moves_Å": 2.4, "film's_largest_move_Å": 0.9, "lesser_sites_passed": 2}, {"top_eV": 3.56, "neighbours_at_the_top_Å": "O 2.03, Al 2.25, O 2.29, O 2.36, O 2.40, Al 2.56, Al 2.76", "next_site_eV": 1.53, "neighbours_there_Å": "O 1.96, O 2.04, Al 2.57, Al 2.57", "guest_moves_Å": 4.2, "film's_largest_move_Å": 1.2, "lesser_sites_passed": 2}, {"top_eV": 2.23, "neighbours_at_the_top_Å": "O 1.96, O 2.32, Al 2.44, O 2.51, O 2.54, Al 3.02", "next_site_eV": 1.08, "neighbours_there_Å": "O 2.00, O 2.09, Al 2.47, O 2.52, Al 2.62", "guest_moves_Å": 1.1, "film's_largest_move_Å": 0.6}], "film's_bonds_changed_at_the_end": {"broken": {"Al–O": 3}, "made": {"Al–O": 2}}, "lasting_change_in_the_film_eV": 0.7}}}, "run_times": ["further relaxations at one charge, in r²SCAN at the searches' cutoff, in our DFT code, 4 runs (111 atoms): 56 to 93 s each on one H100.", "a stretch of the search for hops, in r²SCAN at the searches' cutoff, in our DFT code, 8 runs (111 atoms): 298 to 649 s each on one H100.", "searches for saddles and their ends with a learned potential, and not DFT, 8 runs (111 atoms): 396 to 715 s each on one shared H100.", "saddles from proposed paths, in r²SCAN at the searches' cutoff, in our DFT code, 4 runs (111 atoms): 57 to 120 s each on one H100.", "bands that could complete a lower chain, in r²SCAN at the searches' cutoff, in our DFT code, 4 runs (111 atoms): 39 to 66 s each on one H100.", "single points in r²SCAN, with the search for lower states, in our DFT code, 14 runs (110 to 111 atoms): 53 to 496 s each on 8 vCPUs (AMD EPYC 9755).", "single points in r²SCAN, then r²SCAN+rVV10, then PBEsol, with the search for lower states, in our DFT code, 11 runs (111 atoms): 113 to 224 s each on 8 vCPUs (AMD EPYC 9755).", "single points in HSE06, then DD-PBE0, with the search for lower states, in our DFT code, 11 runs (111 atoms): 26 to 40 s each on one H100.", "relaxations of the film with the guest taken out, in r²SCAN at the searches' cutoff, in our DFT code, 4 runs (110 atoms): 99 to 203 s each on 4 vCPUs (AMD EPYC 9755)."]}